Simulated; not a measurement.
{"formula": "Hf3Pt4Bi4", "space_group": "I-42m", "property": "Bader charges", "method": {"name": "r²SCAN, with Bader's analysis of the density", "program": "our DFT code", "known_error": "In our tests on over 100 crystals, our DFT code's and VASP's mean charges of an element differed by 0.01 e in the median, and by about 0.3 e at most, in perchlorates, where our DFT code's match a calculation with all the electrons."}, "notes": ["Sites are numbered by element in the order of the structure's list, and are given only where an element's atoms differ by 0.05 e or more.", "A Bader charge is not an oxidation state: in a salt it's usually smaller, and in an alloy it also counts how the atoms share the space.", "Our own script averages the atoms' charges, and gives any maximum of the density on a bond between two like atoms of a non-metal or metalloid to those atoms.", "The values leave out spin–orbit coupling.", "The remaining notes are on the crystal's structure and ground state.", "The ground state's two gaps alone don't show whether spin–orbit coupling has inverted the bands.", "Without spin–orbit coupling, the gap in r²SCAN of a compound of Pb, Bi or Po can be far wider than the real one, as it is in PbTe and Bi₂Te₃."], "structure": {"cell": {"a": 6.516, "c": 12.643}, "sites": [["Hf", "2a", 0, 0, 0], ["Hf", "4d", 0, 0.5, 0.25], ["Pt", "8i", 0.2277, 0.2277, 0.1327], ["Bi", "4c", 0, 0.5, 0], ["Bi", "4e", 0, 0, 0.2757]], "relaxed_in": "r²SCAN", "starting_structure": "a calculated one from the Open Quantum Materials Database"}, "values": {"mean_charges_e": {"Hf": 1.8, "Pt": -1.48, "Bi": 0.13}, "charges_of_unlike_sites_e": {"Bi1": 0.0, "Bi2": 0.27}, "mean_basin_volumes_Å3": {"Hf": 15.1, "Pt": 27.2, "Bi": 28.6}}, "ground_state": {"method": "r²SCAN", "program": "our DFT code", "energy_above_hull_meV_per_atom": 57, "magnetic_order": "none"}, "run_times": {"this_property": ["Our DFT code, r²SCAN single point with Bader charges (11 atoms, 147 k-points): 57 s on 4 vCPUs (Intel Xeon)."]}}